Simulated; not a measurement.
{"formula": "PdPtAu2Sn6", "space_group": "P2_1/c", "property": "orbital make-up of the electronic states", "method": {"name": "r²SCAN, with Löwdin's projections of the states", "program": "our DFT code", "known_error": "In our tests on 61 crystals, our DFT code and VASP agreed within 0.05 eV on a centre and 1 point on a share nine times in ten, but another choice of orbitals often changes a share by 10 to 60% of itself, and typically moves a centre by 0.1 eV, or by 0.3 for an early metal's d and 0.7 for a metal's p."}, "notes": ["Our DFT code projects the states on free atoms' orbitals, made orthogonal by Löwdin's method, and our own script averages over energy, so counts and shares are approximate.", "A shell's centre is the mean energy of the middle 80% of its filled states, over all its element's atoms, and its marks are the means around their 10% and 90% points. Its count includes its share of the bonds, so a formally empty shell has one too.", "Energies are from the Fermi level, and states are counted down to −12 eV, or −17 for Sn 5s and Sn 5p. A shell may have gaps between its marks, so its centre is a mean and needn't be a level. Weight in a distant band can pull a mark far out, and the centre too.", "Densities of states are of both spins, and are converged to about 5%, except beside narrow peaks and in dips. Those at the Fermi level are averaged over about 0.1 eV, so beside a steep edge they take in its tail.", "The rest of the states lies in shells that aren't named, such as most elements' outer s, or in no orbital, as between the atoms. Most metals' empty p shells aren't projected on, so their neighbours' counts and shares take in part of that weight.", "These states are calculated without spin–orbit coupling, which would split Au 5d, Pt 5d and Sn 5p."], "structure": {"cell": {"a": 7.185, "b": 6.586, "c": 11.982, "beta": 126.44}, "sites": [["Pd", "2a", 0, 0, 0], ["Pt", "2d", 0.5, 0, 0.5], ["Au", "4e", 0.2056, 0.1637, 0.7291], ["Sn", "4e", 0.092, 0.1663, 0.411], ["Sn", "4e", 0.2534, 0.6519, 0.416], ["Sn", "4e", 0.4137, 0.5369, 0.7507]], "relaxed_in": "r²SCAN", "starting_structure": "a calculated one from the Alexandria database"}, "values": {"filled_shells": {"Pd 4d": {"electrons_per_atom": 9.3, "centre_eV": -3.63, "lower_mark_eV": -5.2, "upper_mark_eV": -2.3}, "Pt 5d": {"electrons_per_atom": 9.0, "centre_eV": -3.77, "lower_mark_eV": -5.6, "upper_mark_eV": -2.2}, "Au 5d": {"electrons_per_atom": 9.6, "centre_eV": -5.02, "lower_mark_eV": -6.2, "upper_mark_eV": -3.6}, "Sn 5s": {"electrons_per_atom": 1.6, "centre_eV": -7.08, "lower_mark_eV": -9.8, "upper_mark_eV": -1.9}, "Sn 5p": {"electrons_per_atom": 2.5, "centre_eV": -3.3, "lower_mark_eV": -7.4, "upper_mark_eV": -0.6}}, "states_at_the_fermi_level_per_eV_per_atom": 0.32, "mean_states_per_eV_per_atom_in_ranges_from_the_fermi_level": {"−1.5 to 0 eV": 0.45, "−0.3 to 0 eV": 0.37, "0 to 0.3 eV": 0.34, "0 to 1.5 eV": 0.36}, "shares_at_the_fermi_level_percent": {"Sn 5p": 66, "Sn 5s": 12, "Au 5d": 5, "Pt 5d": 5, "Pd 4d": 4, "the rest": 8}, "states_at_the_fermi_level_per_eV_per_atom_of_its_element": {"Pd 4d": 0.14, "Pt 5d": 0.15, "Au 5d": 0.081, "Sn 5s": 0.063, "Sn 5p": 0.35}}, "ground_state": {"method": "r²SCAN", "program": "our DFT code", "energy_above_hull_meV_per_atom": 59, "magnetic_order": "none"}, "notes_on_the_results": {"notes": ["Within 1.5 eV of the Fermi level the density of states, per eV and atom and averaged over about 0.1 eV, is highest (0.58) at −0.90 eV. Within 1.5 eV of the Fermi level it is lowest (0.32) at the Fermi level."]}, "run_times": {"this_property": ["Our DFT code, r²SCAN single point with density of states (20 atoms, 120 k-points, 630-point k-mesh for the density of states): 2.0 min on 16 vCPUs (Intel Xeon)."]}}